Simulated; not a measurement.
{"formula": "Cu2GeS3", "space_group": "Cc", "property": "sound speeds, the Debye temperature, and rough estimates of the thermal conductivity", "method": {"name": "Christoffel's equation for sound, starting from the crystal as relaxed in optB86b-vdW", "program": "VASP 6.6.1", "run_in": "optB86b-vdW", "by_quantity": ["Debye temperature, longitudinal speed of sound, transverse speed of sound: optB86b-vdW, from the elastic constants"], "in_general": "The elastic constants, from strained cells in the ground state's own method, give the speeds and the Debye temperature. Cahill's model gives the conductivity of a glass, and Slack's formula a rough one for the crystal, with no scattering calculated and the anharmonicity guessed from Poisson's ratio. In our test on 51 measured crystals, with r²SCAN's elastic constants, Slack's was typically off by a factor of 2.6, either way. The ground state's own program gives the stresses. Our own scripts fit the elastic constants to them, and apply the published formulas."}, "values": {"longitudinal_sound_speed_of_a_polycrystal_in_km/s": 5.23, "shear_sound_speed_of_a_polycrystal_in_km/s": 2.71, "Debye_mean_of_the_sound_speeds_in_km/s": 3.0, "highest_sound_speed_in_any_direction_in_km/s": 5.65, "lowest_sound_speed_in_any_direction_in_km/s": 2.13, "acoustic_impedance_of_a_polycrystal_in_MRayl": 23.1, "Debye_temperature_from_the_elastic_constants_in_K": 338, "least_lattice_thermal_conductivity_at_300_K_by_Cahill's_model_in_W/(m_K)": 0.77, "lattice_thermal_conductivity_at_300_K_by_Slack's_formula_in_W/(m_K)": 2.8}, "structure": {"cell": {"a": 6.445, "b": 11.248, "c": 6.481, "beta": 109.06}, "sites": [["Cu", "4a", 0, 0.0842, 0], ["Cu", "4a", 0.0073, 0.2523, 0.5], ["Ge", "4a", 0.0218, 0.4124, 0.019], ["S", "4a", 0.38, 0.0831, 0.1321], ["S", "4a", 0.3828, 0.2484, 0.6281], ["S", "4a", 0.3882, 0.4151, 0.1258]], "relaxed_in": "optB86b-vdW", "starting_structure": "a calculated one from the Materials Project"}, "notes_on_the_results": {"notes": ["Sound, from the elastic constants by VASP's optB86b-vdW: in a polycrystal 5.23 km/s lengthwise and 2.71 in shear, from a bulk modulus of 77.5 GPa, a shear modulus of 32.6 GPa and a density of 4.43 g/cm³. Its acoustic impedance is 23.1 MRayl.", "The three waves' speeds in km/s are 5.52, 2.91 and 2.43 along a; 5.51, 3.16 and 2.14 along b; 5.30, 2.80 and 2.45 along c. Over all directions they range from 2.13 to 5.65.", "Debye temperature: 338 K, from a mean speed of 3.00 km/s, which is over the single crystal's directions and weights the slowest waves most.", "Cahill's model gives 0.77 W/(m K) at 300 K for the conductivity that its lattice would have as a glass, which is roughly the least that it could have.", "Slack's formula gives 2.8 W/(m K) at 300 K, for 12 atoms in the primitive cell and a Grüneisen parameter of 1.87, which is only guessed from Poisson's ratio, 0.32. No scattering of phonons was calculated."]}, "run_times": {"this_calculation": ["The learned potential PET-OMat, finite-difference Hessian to precondition DFT's relaxation, 8 runs (12 atoms): 8 to 10 s each on 4 vCPUs (AMD EPYC), summing to 74 s.", "VASP, optB86b-vdW relaxation in a fixed cell for the elastic constants, 8 runs (12 atoms, 9×9×9 k-mesh): from 14 min (2 steps) to 46 min (3 steps) on 16 vCPUs, summing to 3.7 h.", "Together these used 60 vCPU-hours."]}}